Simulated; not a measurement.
{"formula": "K3Cu3Th2S7", "space_group": "Cmcm", "property": "the band gap in LAK, TASK, mTASK or HLE17, semilocal stand-ins for a hybrid", "method": {"name": "a meta-GGA made for gaps, starting from the crystal as relaxed in r²SCAN", "program": "VASP 6.6.1", "settings": {"functional": "LAK"}, "run_in": "LAK", "in_general": "Each meta-GGA is self-consistent on the ground state's structure and magnetic order, without spin–orbit coupling. Against measured gaps, our mean signed errors for s–p semiconductors and for insulators over 4.5 eV were: TASK +0.1 and −0.5 eV, mTASK +0.4 and +0.5, LAK −0.2 and −2.4, HLE17 −0.3 and −1.7, and r²SCAN −0.6 and −2.5. All were low for oxides with empty d shells, and TASK averaged −0.7 in oxides and fluorides. VASP gives the levels, and our own scripts find the band edges. Any check in GPAW calls Libxc through a wrapper of our own for LAK and HLE17, and makes some of its PAW files afresh.", "caveats": ["Its structure was published in Pbcn, which lies within 0.1 Å of Cmcm, the group used here."]}, "structure": {"cell": {"a": 4.057, "b": 14.172, "c": 24.698}, "sites": [["K", "4c", 0, 0.0693, 0.25], ["K", "8f", 0, 0.454, 0.5618], ["Cu", "4c", 0, 0.3417, 0.25], ["Cu", "8f", 0, 0.2627, 0.0372], ["Th", "8f", 0, 0.1904, 0.6418], ["S", "4c", 0, 0.7496, 0.25], ["S", "8f", 0, 0.1427, 0.532], ["S", "8f", 0, 0.1819, 0.1196], ["S", "8f", 0, 0.4346, 0.1728]], "relaxed_in": "r²SCAN", "starting_structure": "a calculated one from the Materials Project"}, "values": {"band_gap_in_LAK_in_eV": 1.75, "excess_of_the_least_direct_gap_over_the_band_gap_in_LAK_in_eV": 0}, "notes_on_the_results": {"notes": ["Band gap in LAK, by VASP, on the structure that r²SCAN gave: 1.75 eV, direct, at the zone-boundary point k = (0, 1, 0). Here k is in the reciprocal axes of the conventional cell.", "Band gap in r²SCAN itself, by our DFT code in the ground state: 1.61 eV, direct, at the zone-boundary point k = (0, 1, 0)."]}, "run_times": {"this_calculation": ["VASP, LAK ground state and band-edge search (30 atoms, 20 k-points): 67 min on 16 vCPUs (Intel Xeon)."]}}